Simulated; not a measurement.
{"formula": "CuAs3O8", "space_group": "C2/m", "property": "Seebeck coefficient against doping and temperature", "of": {"carriers": "electrons"}, "method": {"name": "Boltzmann equation at a constant relaxation time, on r²SCAN's bands with spin–orbit coupling", "program": "The DFT code and BoltzTraP2 26.3.1", "known_error": "In our tests on six undoped semimetals at 300 K, it had the wrong sign in four, and missed the measured coefficients by 9 to 177 μV/K. In later tests with the DFT code on ScAs and WSi₂, whose bands overlap by over 1 eV, it had the right signs, and missed their small coefficients by up to 7 μV/K. In our tests on 18 doped crystals with gaps under 1 eV in r²SCAN, it missed 76 measured coefficients by 24 μV/K in the median, and nine in ten by under 100."}, "notes": ["BoltzTraP2 interpolated the bands from 282 k-points that symmetry leaves distinct, and misses further points near the edges by about 1 meV.", "The undoped values hang on the gap, and the coefficient above all on the assumption that electrons and holes have the same relaxation time.", "Each mass is that of one parabolic band with as many electrons and the same conductivity or Seebeck coefficient. Those are of the electrons alone, and count the undoped crystal's own among them.", "The values without an axis are for grains of all orientations side by side. In so low a symmetry the axes are the conductivity's principal ones, which are found anew at each doping and temperature.", "While one sign of carrier conducts, the coefficient depends on how the relaxation time changes with energy, and not on its length. The second set of values has scattering in proportion to the density of states, which in doped crystals missed measurements by more, nearly always falling short, and sometimes had the wrong sign.", "The highest power factor is sought among the dopings of 10¹⁷ to 10²¹ per cm³ that give the coefficient the carriers' own sign, and leave the Fermi level within 0.5 eV of the gap.", "Doping only moves the Fermi level in the static crystal's bands, which is crude at 10²¹ per cm³. Phonon drag and polarons are left out, and whether the crystal can be so doped or so heated isn't calculated.", "The remaining notes are on the crystal's structure and ground state.", "r²SCAN binds monovalent Cu in oxides too weakly against divalent Cu and the metal, by about 0.1 eV for each Cu atom in our test against measurement. So it makes Cu₂O unstable against CuO and Cu, though the real one is stable.", "r²SCAN puts Cu's and Ag's filled d levels too high, so such a compound's gap is typically 0.8 to 1.5 eV too narrow, and can close."], "caution": "Some of these results are doubtful; see the notes after them.", "values": {"net_doping_per_cm3": [1e+18, 1e+19, 1e+20, 1e+21], "seebeck_coefficient_microvolt_per_K": {"300 K": [-181, -194, -136, -21], "600 K": [-131, -132, -134, -43], "900 K": [-121, -121, -120, -63]}, "seebeck_coefficient_with_scattering_by_density_of_states_microvolt_per_K": {"300 K": [-231, -216, -122, -15], "600 K": [-165, -162, -140, -29], "900 K": [-136, -135, -126, -43]}, "seebeck_coefficient_by_axis_microvolt_per_K": {"best conducting": {"300 K": [-206, -212, -141, -25], "600 K": [-148, -148, -146, -51], "900 K": [-137, -137, -135, -73]}, "second": {"300 K": [-195, -211, -135, -19], "600 K": [-148, -148, -141, -39], "900 K": [-128, -128, -125, -55]}, "third": {"300 K": [-121, -138, -125, -11], "600 K": [-74, -77, -98, -24], "900 K": [-68, -69, -75, -36]}}, "conductivity_over_relaxation_time_1e18_per_ohm_m_s": {"300 K": [0.76, 0.92, 3.7, 34], "600 K": [4.8, 4.9, 6.4, 33], "900 K": [10, 10, 11, 32]}, "conductivity_over_relaxation_time_by_axis_1e18_per_ohm_m_s": {"best conducting": {"300 K": [1.0, 1.3, 5.3, 57], "600 K": [7.0, 7.2, 9.5, 56], "900 K": [16, 16, 18, 56]}, "second": {"300 K": [0.68, 0.83, 3.4, 29], "600 K": [4.2, 4.3, 5.7, 28], "900 K": [8.7, 8.8, 9.8, 27]}, "third": {"300 K": [0.58, 0.67, 2.3, 15], "600 K": [3.2, 3.3, 4.0, 15], "900 K": [6.1, 6.1, 6.6, 14]}}, "undoped_seebeck_coefficient_microvolt_per_K": {"300 K": -178, "600 K": -131, "900 K": -121}, "undoped_seebeck_coefficient_with_scattering_by_density_of_states_microvolt_per_K": {"300 K": -233, "600 K": -165, "900 K": -136}, "undoped_seebeck_coefficient_by_axis_microvolt_per_K": {"best conducting": {"300 K": -203, "600 K": -148, "900 K": -137}, "second": {"300 K": -190, "600 K": -148, "900 K": -128}, "third": {"300 K": -119, "600 K": -74, "900 K": -68}}, "undoped_conductivity_over_relaxation_time_1e18_per_ohm_m_s": {"300 K": 0.75, "600 K": 4.8, "900 K": 10}, "undoped_conductivity_over_relaxation_time_by_axis_1e18_per_ohm_m_s": {"best conducting": {"300 K": 1.0, "600 K": 7.0, "900 K": 16}, "second": {"300 K": 0.67, "600 K": 4.2, "900 K": 8.7}, "third": {"300 K": 0.57, "600 K": 3.2, "900 K": 6.1}}, "undoped_carriers_of_each_sign_per_cm3": {"300 K": 1.8e+19, "600 K": 1.2e+20, "900 K": 2.6e+20}, "fermi_level_above_the_conduction_band_bottom_eV": {"300 K": [-0.01, 0.0, 0.05, 0.35], "600 K": [0.04, 0.04, 0.07, 0.35], "900 K": [0.09, 0.09, 0.11, 0.34]}, "conductivity_mass_in_electron_masses": {"300 K": [0.76, 0.76, 0.78, 0.84], "600 K": [0.78, 0.78, 0.78, 0.85], "900 K": [0.8, 0.8, 0.8, 0.88]}, "seebeck_mass_in_electron_masses": {"300 K": [1.2, 1.2, 1.2, 0.71], "600 K": [1.0, 1.0, 1.0, 0.73], "900 K": [0.92, 0.92, 0.91, 0.72]}, "highest_power_factor_over_relaxation_time_1e10_W_per_m_K2_s": {"300 K": 6.7, "600 K": 13, "900 K": 19}, "doping_at_that_power_factor_per_cm3": {"300 K": 1e+20, "600 K": 3e+20, "900 K": 4e+20}, "seebeck_coefficient_at_that_power_factor_microvolt_per_K": {"300 K": -138, "600 K": -114, "900 K": -107}, "gap_of_these_bands_eV": 0.12}, "structure": {"cell": {"a": 8.058, "b": 5.256, "c": 7.549, "beta": 98.7}, "sites": [["Cu", "2a", 0, 0, 0], ["As", "2c", 0, 0, 0.5], ["As", "4i", 0.3257, 0, 0.2958], ["O", "4i", 0.2212, 0, 0.4775], ["O", "4i", 0.2253, 0, 0.0906], ["O", "8j", 0.0401, 0.2421, 0.6785]], "relaxed_in": "r²SCAN", "starting_structure": "a calculated one from the Open Quantum Materials Database"}, "ground_state": {"method": "r²SCAN", "program": "dft", "energy_above_hull_meV_per_atom": 100, "magnetic_order": "none"}, "notes_on_the_results": {"notes": ["The undoped crystal's own electrons and holes change the coefficient by 10 μV/K or more up to 10¹⁹ per cm³ at 300 K, up to 10²⁰ at 600 K and up to 10²⁰ at 900 K, and the second set's often at heavier doping and lower temperature too. Those values hang on the gap, and on giving electrons and holes the same relaxation time. r²SCAN usually makes a gap too narrow. HSE06 gives these bands a gap of 0.96 eV.", "The bands have a gap of 0.12 eV, against a gap of 0.14 eV without spin–orbit coupling. A narrow gap or an overlap can change much with the method, and these results with it.", "Within 0.3 eV of their bottom, the conduction bands have minima at a point near k = (0.17, 0, −0.19) (2 valleys). Here k is in the reciprocal axes of the conventional cell. Valleys with a barrier of under 15 meV between them count as one.", "The remaining notes are on the crystal's structure and ground state.", "The crystal's relaxation moved far from the starting structure."]}, "run_times": {"this_property": ["r²SCAN+SOC single point with band energies, 3 runs (12 atoms, 120 k-points): from 33 s (bands at 96 k-points) to 46 s (bands at 78 k-points) on 16 vCPUs (Intel Xeon), summing to 2.0 min.", "BoltzTraP2, band interpolation and Boltzmann transport (12 atoms, 6 bands, 282 irreducible k-points): 5 s on 4 vCPUs (AMD EPYC).", "BoltzTraP2, band interpolation and search for valleys (12 atoms, 6 bands, 282 irreducible k-points): 4 s on 4 vCPUs (AMD EPYC).", "Together these used 32 vCPU-minutes."]}}